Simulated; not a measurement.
{"material": "amorphous Hf₀.₆Ga₀.₄O₁.₅₄N₀.₁₇ on GaN", "family": "amorphous insulators on GaN and silicon carbide", "design": {"channel": "GaN", "host": "Hf", "guest": "Ga", "share": 0.4, "nitrogen": 0.1}, "what": "one periodic stack of amorphous Hf₀.₆Ga₀.₄O₁.₅₄N₀.₁₇ and GaN(0001), with two interfaces", "formula": "Ga136Hf24H18N128O69", "method": "Quenched from the melt with the learned potential PET-MAD, and partly relaxed in r²SCAN with the channel's inner planes held. The barriers use this stack's line-up, HSE06 edges for the channel, and dielectric-dependent PBE0 edges for the vibrating glass. The channel is two mirrored halves, whose backs are capped with hydrogen and face each other across a gap.", "check_against_measurements": {"summary": "Barriers for holes were compared with 18 photoemission values from three groups, mostly of simple oxides on GaN. A change of insulator within one group's values was 0.63 eV off, against 1.03 eV for predicting no change, but among the metal oxides alone it was hardly better than predicting no change. Barriers for electrons failed the same check (1.6 eV off, no better than no change), and oxynitrides, the interface's own dipole and the other properties are unchecked.", "properties": {"barrier for holes": {"bar": "missed, with an error in a change of 0.63 eV, where 0.5 was allowed and predicting no change gives 1.03", "least_change_taken_as_resolved": "0.65 eV"}}, "failed": {"barrier for electrons": "an error in a change of 1.63 eV, against a bar of 0.50 and 1.60 for predicting no change"}}, "known_limit": "Against 12 measured cases on GaN and SiC, ten of this method's conduction edges were within about 0.8 eV, as often high as low. MgO's was about 3 eV too low, and that of an oxide of Al and Ti 1.5 eV too high. So a change in the barrier for electrons between insulators was no better than predicting none.", "caveats": ["By our own rule, a cell is partly crystallised if its cations' strongest Bragg peak is over half a perfect crystal's. Glassy ones have 0.15 to 0.4 of it, and some lie between.", "The hybrid's gaps of these glasses can miss those of real films by about 2 eV either way. Silica's is 9.9 eV against a measured 8.9 (Afanas'ev and Stesmans, 2000), and MgO's barriers on GaN are 2.3 eV for holes and 0.1 for electrons, against a measured 1.2 and 2.8 (Supardan and colleagues, 2019)."], "against_photoemission": "This very pair wasn't compared. In the check's HfO₂ on GaN, the barrier for holes is 0.31 eV above the median of 2 series of measurements (whose values span 1.3 eV). Nitrogen moves the valence edge, and this design may miss by another amount.", "quench_ps": 13.8, "partly_crystallised": false, "strongest_bragg_peak_of_the_cations": 0.23, "barriers_ev": {"electrons": 1.37, "holes": 0.517}, "r2scan_gap_at_one_k_point_ev": 2.245, "largest_force_left_ev_angstrom": 0.053, "structure_from_learned_potential": {"lattice_angstrom": [[9.567, 5.524, 0.0], [-9.567, 5.524, 0.0], [0.0, 0.0, 44.224]], "sites_fractional": [["Ga", 0.9976, 0.498, 0.6345], ["Ga", 0.159, 0.8298, 0.6316], ["Ga", 0.9952, 0.0017, 0.6364], ["Ga", 0.1641, 0.3321, 0.6336], ["Ga", 0.3288, 0.6621, 0.6335], ["Ga", 0.3295, 0.1664, 0.6342], ["Ga", 0.4969, 0.4932, 0.6349], ["Ga", 0.6622, 0.8308, 0.6343], ["Ga", 0.4917, 0.9908, 0.6347], ["Ga", 0.6643, 0.3295, 0.6334], ["Ga", 0.8278, 0.6637, 0.6332], ["Ga", 0.8294, 0.1637, 0.6348], ["N", 0.1634, 0.6646, 0.6191], ["N", 0.3286, 0.999, 0.62], ["N", 0.1631, 0.1642, 0.6202], ["N", 0.333, 0.497, 0.6198], ["N", 0.4962, 0.8286, 0.6197], ["N", 0.4971, 0.3285, 0.6197], ["N", 0.661, 0.6633, 0.6201], ["N", 0.8286, 0.9974, 0.6203], ["N", 0.6599, 0.1593, 0.6205], ["N", 0.8303, 0.4975, 0.6196], ["N", 0.9927, 0.8345, 0.6198], ["N", 0.9958, 0.3305, 0.6199], ["Ga", 0.1663, 0.666, 0.5753], ["Ga", 0.3333, 0.0005, 0.5756], ["Ga", 0.166, 0.166, 0.5759], ["Ga", 0.3337, 0.4996, 0.5757], ["Ga", 0.4998, 0.8328, 0.5756], ["Ga", 0.4996, 0.3328, 0.5756], ["Ga", 0.6657, 0.6662, 0.5758], ["Ga", 0.8331, 0.9998, 0.5761], ["Ga", 0.6659, 0.1654, 0.576], ["Ga", 0.8333, 0.4998, 0.5755], ["Ga", 0.9986, 0.8341, 0.5756], ["Ga", 0.9994, 0.3329, 0.5758], ["N", 0.0, 0.5, 0.5612], ["N", 0.1667, 0.8333, 0.5612], ["N", 0.0, 0.0, 0.5612], ["N", 0.1667, 0.3333, 0.5612], ["N", 0.3333, 0.6667, 0.5612], ["N", 0.3333, 0.1667, 0.5612], ["N", 0.5, 0.5, 0.5612], ["N", 0.6667, 0.8333, 0.5612], ["N", 0.5, 0.0, 0.5612], ["N", 0.6667, 0.3333, 0.5612], ["N", 0.8333, 0.6667, 0.5612], ["N", 0.8333, 0.1667, 0.5612], ["Ga", 0.0, 0.5, 0.517], ["Ga", 0.1667, 0.8333, 0.517], ["Ga", 0.0, 0.0, 0.517], ["Ga", 0.1667, 0.3333, 0.517], ["Ga", 0.3333, 0.6667, 0.517], ["Ga", 0.3333, 0.1667, 0.517], ["Ga", 0.5, 0.5, 0.517], ["Ga", 0.6667, 0.8333, 0.517], ["Ga", 0.5, 0.0, 0.517], ["Ga", 0.6667, 0.3333, 0.517], ["Ga", 0.8333, 0.6667, 0.517], ["Ga", 0.8333, 0.1667, 0.517], ["N", 0.1667, 0.6667, 0.5025], ["N", 0.3333, 1.0, 0.5025], ["N", 0.1667, 0.1667, 0.5025], ["N", 0.3333, 0.5, 0.5025], ["N", 0.5, 0.8333, 0.5025], ["N", 0.5, 0.3333, 0.5025], ["N", 0.6667, 0.6667, 0.5025], ["N", 0.8333, 1.0, 0.5025], ["N", 0.6667, 0.1667, 0.5025], ["N", 0.8333, 0.5, 0.5025], ["N", 0.0, 0.8333, 0.5025], ["N", 1.0, 0.3333, 0.5025], ["Ga", 0.1667, 0.6667, 0.4583], ["Ga", 0.3333, 1.0, 0.4583], ["Ga", 0.1667, 0.1667, 0.4583], ["Ga", 0.3333, 0.5, 0.4583], ["Ga", 0.5, 0.8333, 0.4583], ["Ga", 0.5, 0.3333, 0.4583], ["Ga", 0.6667, 0.6667, 0.4583], ["Ga", 0.8333, 1.0, 0.4583], ["Ga", 0.6667, 0.1667, 0.4583], ["Ga", 0.8333, 0.5, 0.4583], ["Ga", 0.0, 0.8333, 0.4583], ["Ga", 1.0, 0.3333, 0.4583], ["N", 0.0, 0.5, 0.4438], ["N", 0.1667, 0.8333, 0.4438], ["N", 0.0, 0.0, 0.4438], ["N", 0.1667, 0.3333, 0.4438], ["N", 0.3333, 0.6667, 0.4438], ["N", 0.3333, 0.1667, 0.4438], ["N", 0.5, 0.5, 0.4438], ["N", 0.6667, 0.8333, 0.4438], ["N", 0.5, 0.0, 0.4438], ["N", 0.6667, 0.3333, 0.4438], ["N", 0.8333, 0.6667, 0.4438], ["N", 0.8333, 0.1667, 0.4438], ["Ga", 0.0, 0.5, 0.3995], ["Ga", 0.1667, 0.8333, 0.3995], ["Ga", 0.0, 0.0, 0.3995], ["Ga", 0.1667, 0.3333, 0.3995], ["Ga", 0.3333, 0.6667, 0.3995], ["Ga", 0.3333, 0.1667, 0.3995], ["Ga", 0.5, 0.5, 0.3995], ["Ga", 0.6667, 0.8333, 0.3995], ["Ga", 0.5, 0.0, 0.3995], ["Ga", 0.6667, 0.3333, 0.3995], ["Ga", 0.8333, 0.6667, 0.3995], ["Ga", 0.8333, 0.1667, 0.3995], ["N", 0.1667, 0.6667, 0.3851], ["N", 0.3333, 1.0, 0.3851], ["N", 0.1667, 0.1667, 0.3851], ["N", 0.3333, 0.5, 0.3851], ["N", 0.5, 0.8333, 0.3851], ["N", 0.5, 0.3333, 0.3851], ["N", 0.6667, 0.6667, 0.3851], ["N", 0.8333, 1.0, 0.3851], ["N", 0.6667, 0.1667, 0.3851], ["N", 0.8333, 0.5, 0.3851], ["N", 0.0, 0.8333, 0.3851], ["N", 1.0, 0.3333, 0.3851], ["H", 0.3333, 1.0, 0.362], ["H", 0.1667, 0.1667, 0.362], ["H", 0.3333, 0.5, 0.362], ["H", 0.5, 0.8333, 0.362], ["H", 0.6667, 0.6667, 0.362], ["H", 0.6667, 0.1667, 0.362], ["H", 0.8333, 0.5, 0.362], ["H", 0.0, 0.8333, 0.362], ["H", 1.0, 0.3333, 0.362], ["Ga", 0.9982, 0.5016, 0.9994], ["Ga", 0.171, 0.8374, 0.0001], ["Ga", 0.0016, 0.0031, 0.0033], ["Ga", 0.1703, 0.3358, 0.0002], ["Ga", 0.3261, 0.6657, 0.9975], ["Ga", 0.3394, 0.1723, 0.998], ["Ga", 0.5002, 0.5055, 0.0011], ["Ga", 0.6657, 0.8358, 0.9984], ["Ga", 0.4982, 0.002, 0.9991], ["Ga", 0.6671, 0.3374, 0.0017], ["Ga", 0.8357, 0.6683, 0.0008], ["Ga", 0.8367, 0.1679, 0.0011], ["N", 0.1638, 0.6676, 0.0141], ["N", 0.3347, 0.0054, 0.0143], ["N", 0.172, 0.1703, 0.0145], ["N", 0.3317, 0.504, 0.0147], ["N", 0.4971, 0.8333, 0.0128], ["N", 0.5008, 0.3385, 0.015], ["N", 0.6695, 0.6718, 0.0137], ["N", 0.8307, 0.9977, 0.0153], ["N", 0.6675, 0.1676, 0.0139], ["N", 0.8346, 0.502, 0.0151], ["N", 0.0025, 0.8349, 0.0148], ["N", 0.0031, 0.3372, 0.014], ["Ga", 0.1667, 0.6667, 0.0583], ["Ga", 0.3336, 0.0012, 0.0584], ["Ga", 0.1686, 0.1678, 0.0588], ["Ga", 0.3329, 0.5009, 0.0586], ["Ga", 0.4994, 0.833, 0.0577], ["Ga", 0.4995, 0.3336, 0.0588], ["Ga", 0.6672, 0.6678, 0.0584], ["Ga", 0.8321, 0.9989, 0.0592], ["Ga", 0.6664, 0.1662, 0.0585], ["Ga", 0.834, 0.5003, 0.0591], ["Ga", 0.0007, 0.8331, 0.059], ["Ga", 0.0009, 0.3343, 0.0585], ["N", 0.0, 0.5, 0.0732], ["N", 0.1667, 0.8333, 0.0732], ["N", 0.0, 0.0, 0.0732], ["N", 0.1667, 0.3333, 0.0732], ["N", 0.3333, 0.6667, 0.0732], ["N", 0.3333, 0.1667, 0.0732], ["N", 0.5, 0.5, 0.0732], ["N", 0.6667, 0.8333, 0.0732], ["N", 0.5, 0.0, 0.0732], ["N", 0.6667, 0.3333, 0.0732], ["N", 0.8333, 0.6667, 0.0732], ["N", 0.8333, 0.1667, 0.0732], ["Ga", 0.0, 0.5, 0.1175], ["Ga", 0.1667, 0.8333, 0.1175], ["Ga", 0.0, 0.0, 0.1175], ["Ga", 0.1667, 0.3333, 0.1175], ["Ga", 0.3333, 0.6667, 0.1175], ["Ga", 0.3333, 0.1667, 0.1175], ["Ga", 0.5, 0.5, 0.1175], ["Ga", 0.6667, 0.8333, 0.1175], ["Ga", 0.5, 0.0, 0.1175], ["Ga", 0.6667, 0.3333, 0.1175], ["Ga", 0.8333, 0.6667, 0.1175], ["Ga", 0.8333, 0.1667, 0.1175], ["N", 0.1667, 0.6667, 0.1319], ["N", 0.3333, 1.0, 0.1319], ["N", 0.1667, 0.1667, 0.1319], ["N", 0.3333, 0.5, 0.1319], ["N", 0.5, 0.8333, 0.1319], ["N", 0.5, 0.3333, 0.1319], ["N", 0.6667, 0.6667, 0.1319], ["N", 0.8333, 1.0, 0.1319], ["N", 0.6667, 0.1667, 0.1319], ["N", 0.8333, 0.5, 0.1319], ["N", 0.0, 0.8333, 0.1319], ["N", 1.0, 0.3333, 0.1319], ["Ga", 0.1667, 0.6667, 0.1762], ["Ga", 0.3333, 1.0, 0.1762], ["Ga", 0.1667, 0.1667, 0.1762], ["Ga", 0.3333, 0.5, 0.1762], ["Ga", 0.5, 0.8333, 0.1762], ["Ga", 0.5, 0.3333, 0.1762], ["Ga", 0.6667, 0.6667, 0.1762], ["Ga", 0.8333, 1.0, 0.1762], ["Ga", 0.6667, 0.1667, 0.1762], ["Ga", 0.8333, 0.5, 0.1762], ["Ga", 0.0, 0.8333, 0.1762], ["Ga", 1.0, 0.3333, 0.1762], ["N", 0.0, 0.5, 0.1907], ["N", 0.1667, 0.8333, 0.1907], ["N", 0.0, 0.0, 0.1907], ["N", 0.1667, 0.3333, 0.1907], ["N", 0.3333, 0.6667, 0.1907], ["N", 0.3333, 0.1667, 0.1907], ["N", 0.5, 0.5, 0.1907], ["N", 0.6667, 0.8333, 0.1907], ["N", 0.5, 0.0, 0.1907], ["N", 0.6667, 0.3333, 0.1907], ["N", 0.8333, 0.6667, 0.1907], ["N", 0.8333, 0.1667, 0.1907], ["Ga", 0.0, 0.5, 0.2349], ["Ga", 0.1667, 0.8333, 0.2349], ["Ga", 0.0, 0.0, 0.2349], ["Ga", 0.1667, 0.3333, 0.2349], ["Ga", 0.3333, 0.6667, 0.2349], ["Ga", 0.3333, 0.1667, 0.2349], ["Ga", 0.5, 0.5, 0.2349], ["Ga", 0.6667, 0.8333, 0.2349], ["Ga", 0.5, 0.0, 0.2349], ["Ga", 0.6667, 0.3333, 0.2349], ["Ga", 0.8333, 0.6667, 0.2349], ["Ga", 0.8333, 0.1667, 0.2349], ["N", 0.1667, 0.6667, 0.2494], ["N", 0.3333, 1.0, 0.2494], ["N", 0.1667, 0.1667, 0.2494], ["N", 0.3333, 0.5, 0.2494], ["N", 0.5, 0.8333, 0.2494], ["N", 0.5, 0.3333, 0.2494], ["N", 0.6667, 0.6667, 0.2494], ["N", 0.8333, 1.0, 0.2494], ["N", 0.6667, 0.1667, 0.2494], ["N", 0.8333, 0.5, 0.2494], ["N", 0.0, 0.8333, 0.2494], ["N", 1.0, 0.3333, 0.2494], ["H", 0.3333, 1.0, 0.2725], ["H", 0.1667, 0.1667, 0.2725], ["H", 0.3333, 0.5, 0.2725], ["H", 0.5, 0.8333, 0.2725], ["H", 0.6667, 0.6667, 0.2725], ["H", 0.6667, 0.1667, 0.2725], ["H", 0.8333, 0.5, 0.2725], ["H", 0.0, 0.8333, 0.2725], ["H", 1.0, 0.3333, 0.2725], ["Ga", 0.153, 0.485, 0.6974], ["Hf", 0.9669, 0.3358, 0.768], ["Hf", 0.4753, 0.8574, 0.805], ["O", 0.6683, 0.3187, 0.6756], ["Ga", 0.0381, 0.1581, 0.9399], ["O", 0.4429, 0.0243, 0.781], ["Hf", 0.5041, 0.678, 0.8691], ["Hf", 0.2282, 0.1671, 0.8634], ["Ga", 0.6457, 0.9984, 0.8734], ["O", 0.9128, 0.7899, 0.8418], ["O", 0.4482, 0.7844, 0.9027], ["O", 0.5717, 0.7543, 0.8224], ["O", 0.423, 0.4927, 0.7919], ["O", 0.1916, 0.0893, 0.7936], ["O", 0.4469, 0.5472, 0.9057], ["O", 0.0316, 0.9006, 0.907], ["Hf", 0.8308, 0.3279, 0.7034], ["O", 0.8631, 0.6724, 0.9589], ["O", 0.0105, 0.6131, 0.8467], ["O", 0.4806, 0.0123, 0.9575], ["O", 0.3847, 0.2111, 0.9564], ["O", 0.3154, 0.6421, 0.675], ["O", 0.3271, 0.1662, 0.6778], ["O", 0.293, 0.8349, 0.7273], ["Hf", 0.134, 0.6763, 0.7598], ["O", 0.9875, 0.0692, 0.7344], ["Hf", 0.9881, 0.2411, 0.8737], ["O", 0.681, 0.8545, 0.8757], ["Hf", 0.0299, 0.7713, 0.8772], ["O", 0.6283, 0.9458, 0.7777], ["N", 0.1883, 0.9543, 0.8518], ["O", 0.0986, 0.8225, 0.7808], ["O", 0.1826, 0.3179, 0.9578], ["Hf", 0.4273, 0.7771, 0.7088], ["Hf", 0.986, 0.888, 0.7497], ["O", 0.7711, 0.2242, 0.7897], ["Ga", 0.7464, 0.0143, 0.9346], ["O", 0.05, 0.1341, 0.8491], ["Hf", 0.155, 0.1881, 0.707], ["O", 0.6081, 0.5635, 0.8526], ["O", 0.7384, 0.3371, 0.9078], ["Ga", 0.8697, 0.5238, 0.8183], ["N", 0.5323, 0.0109, 0.8412], ["Ga", 0.0807, 0.9192, 0.815], ["O", 0.9902, 0.4609, 0.7335], ["O", 0.3919, 0.0325, 0.9004], ["O", 0.1369, 0.3395, 0.7293], ["Ga", 0.383, 0.0274, 0.8568], ["O", 0.6419, 0.0652, 0.9117], ["O", 0.0722, 0.3993, 0.8423], ["Ga", 0.136, 0.5686, 0.8669], ["Ga", 0.8291, 0.4995, 0.9381], ["Ga", 0.2438, 0.4579, 0.822], ["N", 0.7065, 0.3735, 0.8381], ["Ga", 0.1396, 0.5589, 0.931], ["O", 0.6774, 0.3526, 0.9602], ["Hf", 0.6236, 0.0996, 0.754], ["O", 0.4575, 0.1223, 0.7254], ["O", 0.8214, 0.1631, 0.6771], ["N", 0.9977, 0.5026, 0.6778], ["O", 0.0115, 0.0005, 0.9615], ["O", 0.4359, 0.9374, 0.6747], ["Ga", 0.6866, 0.4458, 0.7634], ["N", 0.7389, 0.5686, 0.7959], ["Hf", 0.5305, 0.3228, 0.7065], ["Hf", 0.6589, 0.6592, 0.7012], ["O", 0.7998, 0.1622, 0.8562], ["O", 0.8418, 0.602, 0.8998], ["Hf", 0.5522, 0.1888, 0.9291], ["O", 0.501, 0.326, 0.9048], ["Hf", 0.8127, 0.0081, 0.7074], ["O", 0.9975, 0.7186, 0.7303], ["O", 0.4932, 0.646, 0.7259], ["O", 0.6101, 0.9612, 0.7203], ["Hf", 0.3677, 0.3589, 0.9315], ["O", 0.4858, 0.5251, 0.96], ["N", 0.3116, 0.6691, 0.9543], ["O", 0.2963, 0.7199, 0.7862], ["O", 0.6495, 0.8388, 0.9543], ["O", 0.1969, 0.2279, 0.9043], ["N", 0.696, 0.3225, 0.7357], ["O", 0.3156, 0.6262, 0.8471], ["O", 0.8037, 0.8222, 0.7257], ["Hf", 0.5048, 0.397, 0.8204], ["O", 0.2552, 0.6002, 0.7319], ["Hf", 0.6799, 0.4417, 0.8798], ["O", 0.1703, 0.3405, 0.6752], ["Ga", 0.9854, 0.6638, 0.691], ["O", 0.1323, 0.8278, 0.6734], ["O", 0.8669, 0.152, 0.961], ["Hf", 0.7493, 0.7404, 0.8159], ["O", 0.6256, 0.5077, 0.7305], ["O", 0.6599, 0.8254, 0.677], ["O", 0.4265, 0.2144, 0.8462], ["O", 0.3192, 0.3626, 0.8423], ["O", 0.9915, 0.0382, 0.6777], ["Ga", 0.0115, 0.8444, 0.9451], ["Hf", 0.332, 0.4733, 0.7516], ["O", 0.9, 0.8874, 0.7898], ["Hf", 0.2997, 0.9748, 0.6977], ["O", 0.8362, 0.1832, 0.7346], ["Ga", 0.4777, 0.6792, 0.9379], ["O", 0.0889, 0.428, 0.9002], ["O", 0.5059, 0.3005, 0.7814], ["O", 0.9085, 0.0955, 0.909], ["O", 0.1857, 0.0224, 0.7297], ["O", 0.9797, 0.5132, 0.787], ["O", 0.9845, 0.4991, 0.9563], ["N", 0.1587, 0.7033, 0.9001], ["O", 0.8257, 0.6602, 0.6755], ["Ga", 0.6925, 0.2002, 0.8288], ["O", 0.1747, 0.8463, 0.9577], ["Hf", 0.3411, 0.1207, 0.7664], ["Hf", 0.3306, 0.8513, 0.9257], ["O", 0.3488, 0.3029, 0.7327], ["O", 0.5254, 0.479, 0.6761], ["O", 0.1639, 0.4056, 0.7837]]}, "structure_after_r2scan": {"lattice_angstrom": [[9.567, 5.524, 0.0], [-9.567, 5.524, 0.0], [0.0, 0.0, 44.224]], "sites_fractional": [["Ga", 0.9987, 0.498, 0.6348], ["Ga", 0.1607, 0.8302, 0.6318], ["Ga", 0.997, 0.0022, 0.6365], ["Ga", 0.1654, 0.332, 0.6338], ["Ga", 0.3302, 0.6622, 0.6337], ["Ga", 0.3312, 0.1664, 0.6346], ["Ga", 0.4982, 0.4933, 0.6352], ["Ga", 0.6627, 0.8305, 0.6345], ["Ga", 0.4933, 0.991, 0.6348], ["Ga", 0.6658, 0.3296, 0.6337], ["Ga", 0.8292, 0.6636, 0.6333], ["Ga", 0.8306, 0.1637, 0.6348], ["N", 0.1647, 0.6647, 0.6192], ["N", 0.3301, 0.9991, 0.6201], ["N", 0.1649, 0.1646, 0.6202], ["N", 0.3343, 0.497, 0.6198], ["N", 0.4971, 0.8287, 0.6196], ["N", 0.4986, 0.3287, 0.6198], ["N", 0.6623, 0.6634, 0.6202], ["N", 0.8297, 0.9973, 0.6205], ["N", 0.6613, 0.1596, 0.6205], ["N", 0.8315, 0.4975, 0.6196], ["N", 0.9943, 0.8345, 0.6199], ["N", 0.9971, 0.3306, 0.62], ["Ga", 0.1664, 0.666, 0.5754], ["Ga", 0.3335, 0.0006, 0.5758], ["Ga", 0.1663, 0.1661, 0.5761], ["Ga", 0.3339, 0.4996, 0.5759], ["Ga", 0.4998, 0.8328, 0.5757], ["Ga", 0.4998, 0.3329, 0.5758], ["Ga", 0.6658, 0.6663, 0.576], ["Ga", 0.8332, 0.9997, 0.5762], ["Ga", 0.666, 0.1654, 0.5761], ["Ga", 0.8335, 0.4998, 0.5757], ["Ga", 0.9988, 0.8342, 0.5758], ["Ga", 0.9996, 0.3331, 0.5759], ["N", 0.0, 0.5, 0.5612], ["N", 0.1667, 0.8333, 0.5612], ["N", 0.0, 0.0, 0.5612], ["N", 0.1667, 0.3333, 0.5612], ["N", 0.3333, 0.6667, 0.5612], ["N", 0.3333, 0.1667, 0.5612], ["N", 0.5, 0.5, 0.5612], ["N", 0.6667, 0.8333, 0.5612], ["N", 0.5, 0.0, 0.5612], ["N", 0.6667, 0.3333, 0.5612], ["N", 0.8333, 0.6667, 0.5612], ["N", 0.8333, 0.1667, 0.5612], ["Ga", 0.0, 0.5, 0.517], ["Ga", 0.1667, 0.8333, 0.517], ["Ga", 0.0, 0.0, 0.517], ["Ga", 0.1667, 0.3333, 0.517], ["Ga", 0.3333, 0.6667, 0.517], ["Ga", 0.3333, 0.1667, 0.517], ["Ga", 0.5, 0.5, 0.517], ["Ga", 0.6667, 0.8333, 0.517], ["Ga", 0.5, 0.0, 0.517], ["Ga", 0.6667, 0.3333, 0.517], ["Ga", 0.8333, 0.6667, 0.517], ["Ga", 0.8333, 0.1667, 0.517], ["N", 0.1667, 0.6667, 0.5025], ["N", 0.3333, 1.0, 0.5025], ["N", 0.1667, 0.1667, 0.5025], ["N", 0.3333, 0.5, 0.5025], ["N", 0.5, 0.8333, 0.5025], ["N", 0.5, 0.3333, 0.5025], ["N", 0.6667, 0.6667, 0.5025], ["N", 0.8333, 1.0, 0.5025], ["N", 0.6667, 0.1667, 0.5025], ["N", 0.8333, 0.5, 0.5025], ["N", 0.0, 0.8333, 0.5025], ["N", 1.0, 0.3333, 0.5025], ["Ga", 0.1667, 0.6667, 0.4583], ["Ga", 0.3333, 1.0, 0.4583], ["Ga", 0.1667, 0.1667, 0.4583], ["Ga", 0.3333, 0.5, 0.4583], ["Ga", 0.5, 0.8333, 0.4583], ["Ga", 0.5, 0.3333, 0.4583], ["Ga", 0.6667, 0.6667, 0.4583], ["Ga", 0.8333, 1.0, 0.4583], ["Ga", 0.6667, 0.1667, 0.4583], ["Ga", 0.8333, 0.5, 0.4583], ["Ga", 0.0, 0.8333, 0.4583], ["Ga", 1.0, 0.3333, 0.4583], ["N", 0.0, 0.5, 0.4438], ["N", 0.1667, 0.8333, 0.4438], ["N", 0.0, 0.0, 0.4438], ["N", 0.1667, 0.3333, 0.4438], ["N", 0.3333, 0.6667, 0.4438], ["N", 0.3333, 0.1667, 0.4438], ["N", 0.5, 0.5, 0.4438], ["N", 0.6667, 0.8333, 0.4438], ["N", 0.5, 0.0, 0.4438], ["N", 0.6667, 0.3333, 0.4438], ["N", 0.8333, 0.6667, 0.4438], ["N", 0.8333, 0.1667, 0.4438], ["Ga", 0.0, 0.5, 0.3995], ["Ga", 0.1667, 0.8333, 0.3995], ["Ga", 0.0, 0.0, 0.3995], ["Ga", 0.1667, 0.3333, 0.3995], ["Ga", 0.3333, 0.6667, 0.3995], ["Ga", 0.3333, 0.1667, 0.3995], ["Ga", 0.5, 0.5, 0.3995], ["Ga", 0.6667, 0.8333, 0.3995], ["Ga", 0.5, 0.0, 0.3995], ["Ga", 0.6667, 0.3333, 0.3995], ["Ga", 0.8333, 0.6667, 0.3995], ["Ga", 0.8333, 0.1667, 0.3995], ["N", 0.1667, 0.6667, 0.3851], ["N", 0.3333, 1.0, 0.3851], ["N", 0.1667, 0.1667, 0.3851], ["N", 0.3333, 0.5, 0.3851], ["N", 0.5, 0.8333, 0.3851], ["N", 0.5, 0.3333, 0.3851], ["N", 0.6667, 0.6667, 0.3851], ["N", 0.8333, 1.0, 0.3851], ["N", 0.6667, 0.1667, 0.3851], ["N", 0.8333, 0.5, 0.3851], ["N", 0.0, 0.8333, 0.3851], ["N", 1.0, 0.3333, 0.3851], ["H", 0.3333, 1.0, 0.362], ["H", 0.1667, 0.1667, 0.362], ["H", 0.3333, 0.5, 0.362], ["H", 0.5, 0.8333, 0.362], ["H", 0.6667, 0.6667, 0.362], ["H", 0.6667, 0.1667, 0.362], ["H", 0.8333, 0.5, 0.362], ["H", 0.0, 0.8333, 0.362], ["H", 1.0, 0.3333, 0.362], ["Ga", 0.0013, 0.5028, 0.9993], ["Ga", 0.1738, 0.8379, 0.0], ["Ga", 0.004, 0.0035, 0.003], ["Ga", 0.1731, 0.3365, 0.0002], ["Ga", 0.3292, 0.6666, 0.9977], ["Ga", 0.3421, 0.1731, 0.9981], ["Ga", 0.5026, 0.5059, 0.0015], ["Ga", 0.6685, 0.8369, 0.9985], ["Ga", 0.501, 0.0028, 0.9993], ["Ga", 0.6696, 0.3384, 0.0018], ["Ga", 0.8382, 0.6691, 0.0006], ["Ga", 0.8395, 0.1687, 0.001], ["N", 0.1666, 0.6685, 0.0142], ["N", 0.3373, 0.006, 0.0144], ["N", 0.1741, 0.1706, 0.0146], ["N", 0.3341, 0.5046, 0.0149], ["N", 0.5, 0.8341, 0.0131], ["N", 0.5033, 0.3391, 0.0153], ["N", 0.6724, 0.6729, 0.0138], ["N", 0.8335, 0.9984, 0.0154], ["N", 0.6704, 0.1686, 0.014], ["N", 0.8377, 0.5034, 0.0152], ["N", 0.0051, 0.8357, 0.0148], ["N", 0.0057, 0.3382, 0.0139], ["Ga", 0.1669, 0.6668, 0.0583], ["Ga", 0.3338, 0.0013, 0.0584], ["Ga", 0.1689, 0.1679, 0.0586], ["Ga", 0.333, 0.5009, 0.0586], ["Ga", 0.4996, 0.8331, 0.0577], ["Ga", 0.4997, 0.3337, 0.0589], ["Ga", 0.6677, 0.6681, 0.0584], ["Ga", 0.8324, 0.999, 0.0591], ["Ga", 0.6668, 0.1663, 0.0584], ["Ga", 0.8344, 0.5006, 0.059], ["Ga", 0.001, 0.8332, 0.0588], ["Ga", 0.0012, 0.3345, 0.0584], ["N", 0.0, 0.5, 0.0732], ["N", 0.1667, 0.8333, 0.0732], ["N", 0.0, 0.0, 0.0732], ["N", 0.1667, 0.3333, 0.0732], ["N", 0.3333, 0.6667, 0.0732], ["N", 0.3333, 0.1667, 0.0732], ["N", 0.5, 0.5, 0.0732], ["N", 0.6667, 0.8333, 0.0732], ["N", 0.5, 0.0, 0.0732], ["N", 0.6667, 0.3333, 0.0732], ["N", 0.8333, 0.6667, 0.0732], ["N", 0.8333, 0.1667, 0.0732], ["Ga", 0.0, 0.5, 0.1175], ["Ga", 0.1667, 0.8333, 0.1175], ["Ga", 0.0, 0.0, 0.1175], ["Ga", 0.1667, 0.3333, 0.1175], ["Ga", 0.3333, 0.6667, 0.1175], ["Ga", 0.3333, 0.1667, 0.1175], ["Ga", 0.5, 0.5, 0.1175], ["Ga", 0.6667, 0.8333, 0.1175], ["Ga", 0.5, 0.0, 0.1175], ["Ga", 0.6667, 0.3333, 0.1175], ["Ga", 0.8333, 0.6667, 0.1175], ["Ga", 0.8333, 0.1667, 0.1175], ["N", 0.1667, 0.6667, 0.1319], ["N", 0.3333, 1.0, 0.1319], ["N", 0.1667, 0.1667, 0.1319], ["N", 0.3333, 0.5, 0.1319], ["N", 0.5, 0.8333, 0.1319], ["N", 0.5, 0.3333, 0.1319], ["N", 0.6667, 0.6667, 0.1319], ["N", 0.8333, 1.0, 0.1319], ["N", 0.6667, 0.1667, 0.1319], ["N", 0.8333, 0.5, 0.1319], ["N", 0.0, 0.8333, 0.1319], ["N", 1.0, 0.3333, 0.1319], ["Ga", 0.1667, 0.6667, 0.1762], ["Ga", 0.3333, 1.0, 0.1762], ["Ga", 0.1667, 0.1667, 0.1762], ["Ga", 0.3333, 0.5, 0.1762], ["Ga", 0.5, 0.8333, 0.1762], ["Ga", 0.5, 0.3333, 0.1762], ["Ga", 0.6667, 0.6667, 0.1762], ["Ga", 0.8333, 1.0, 0.1762], ["Ga", 0.6667, 0.1667, 0.1762], ["Ga", 0.8333, 0.5, 0.1762], ["Ga", 0.0, 0.8333, 0.1762], ["Ga", 1.0, 0.3333, 0.1762], ["N", 0.0, 0.5, 0.1907], ["N", 0.1667, 0.8333, 0.1907], ["N", 0.0, 0.0, 0.1907], ["N", 0.1667, 0.3333, 0.1907], ["N", 0.3333, 0.6667, 0.1907], ["N", 0.3333, 0.1667, 0.1907], ["N", 0.5, 0.5, 0.1907], ["N", 0.6667, 0.8333, 0.1907], ["N", 0.5, 0.0, 0.1907], ["N", 0.6667, 0.3333, 0.1907], ["N", 0.8333, 0.6667, 0.1907], ["N", 0.8333, 0.1667, 0.1907], ["Ga", 0.0, 0.5, 0.2349], ["Ga", 0.1667, 0.8333, 0.2349], ["Ga", 0.0, 0.0, 0.2349], ["Ga", 0.1667, 0.3333, 0.2349], ["Ga", 0.3333, 0.6667, 0.2349], ["Ga", 0.3333, 0.1667, 0.2349], ["Ga", 0.5, 0.5, 0.2349], ["Ga", 0.6667, 0.8333, 0.2349], ["Ga", 0.5, 0.0, 0.2349], ["Ga", 0.6667, 0.3333, 0.2349], ["Ga", 0.8333, 0.6667, 0.2349], ["Ga", 0.8333, 0.1667, 0.2349], ["N", 0.1667, 0.6667, 0.2494], ["N", 0.3333, 1.0, 0.2494], ["N", 0.1667, 0.1667, 0.2494], ["N", 0.3333, 0.5, 0.2494], ["N", 0.5, 0.8333, 0.2494], ["N", 0.5, 0.3333, 0.2494], ["N", 0.6667, 0.6667, 0.2494], ["N", 0.8333, 1.0, 0.2494], ["N", 0.6667, 0.1667, 0.2494], ["N", 0.8333, 0.5, 0.2494], ["N", 0.0, 0.8333, 0.2494], ["N", 1.0, 0.3333, 0.2494], ["H", 0.3333, 1.0, 0.2725], ["H", 0.1667, 0.1667, 0.2725], ["H", 0.3333, 0.5, 0.2725], ["H", 0.5, 0.8333, 0.2725], ["H", 0.6667, 0.6667, 0.2725], ["H", 0.6667, 0.1667, 0.2725], ["H", 0.8333, 0.5, 0.2725], ["H", 0.0, 0.8333, 0.2725], ["H", 1.0, 0.3333, 0.2725], ["Ga", 0.1564, 0.4861, 0.6975], ["Hf", 0.9728, 0.3317, 0.768], ["Hf", 0.48, 0.8554, 0.8058], ["O", 0.6721, 0.3196, 0.6757], ["Ga", 0.0467, 0.1593, 0.9396], ["O", 0.4472, 0.0279, 0.7819], ["Hf", 0.5155, 0.681, 0.8696], ["Hf", 0.2427, 0.1694, 0.8643], ["Ga", 0.662, 0.0028, 0.8735], ["O", 0.9319, 0.8011, 0.8397], ["O", 0.456, 0.7856, 0.9032], ["O", 0.5827, 0.7592, 0.8236], ["O", 0.4274, 0.4963, 0.7927], ["O", 0.1896, 0.08, 0.7925], ["O", 0.4555, 0.5488, 0.9062], ["O", 0.042, 0.9023, 0.9067], ["Hf", 0.8348, 0.328, 0.7036], ["O", 0.8689, 0.6735, 0.9588], ["O", 0.0198, 0.6145, 0.8465], ["O", 0.4879, 0.014, 0.9578], ["O", 0.3906, 0.2127, 0.957], ["O", 0.319, 0.6428, 0.6751], ["O", 0.3312, 0.1668, 0.6779], ["O", 0.3006, 0.8376, 0.7278], ["Hf", 0.1367, 0.6731, 0.7599], ["O", 0.9932, 0.0719, 0.7346], ["Hf", 0.0033, 0.2436, 0.8737], ["O", 0.6924, 0.8562, 0.8775], ["Hf", 0.0389, 0.7728, 0.8769], ["O", 0.6274, 0.9415, 0.7776], ["N", 0.2066, 0.956, 0.8523], ["O", 0.0937, 0.8136, 0.7814], ["O", 0.189, 0.3188, 0.9582], ["Hf", 0.4331, 0.7788, 0.7087], ["Hf", 0.9888, 0.8885, 0.7498], ["O", 0.7775, 0.2215, 0.7898], ["Ga", 0.7545, 0.0148, 0.9343], ["O", 0.0659, 0.1355, 0.8497], ["Hf", 0.1599, 0.1885, 0.7072], ["O", 0.6177, 0.5649, 0.8538], ["O", 0.7459, 0.3404, 0.9086], ["Ga", 0.8776, 0.5229, 0.8184], ["N", 0.5466, 0.0123, 0.8417], ["Ga", 0.1036, 0.9166, 0.8159], ["O", 0.9946, 0.4582, 0.7338], ["O", 0.4011, 0.036, 0.9009], ["O", 0.1437, 0.3409, 0.7294], ["Ga", 0.4004, 0.0323, 0.8572], ["O", 0.6506, 0.0678, 0.9117], ["O", 0.0871, 0.4016, 0.8423], ["Ga", 0.1459, 0.5695, 0.8665], ["Ga", 0.8357, 0.5004, 0.9379], ["Ga", 0.2584, 0.4612, 0.8216], ["N", 0.7173, 0.374, 0.839], ["Ga", 0.1465, 0.5607, 0.9308], ["O", 0.683, 0.3556, 0.9607], ["Hf", 0.6261, 0.0973, 0.7545], ["O", 0.4623, 0.1234, 0.7258], ["O", 0.8244, 0.1631, 0.6769], ["N", 0.0014, 0.5042, 0.678], ["O", 0.0172, 0.0001, 0.9613], ["O", 0.4406, 0.9395, 0.6749], ["Ga", 0.6945, 0.4482, 0.7635], ["N", 0.7425, 0.565, 0.7971], ["Hf", 0.5358, 0.3247, 0.7068], ["Hf", 0.6623, 0.6604, 0.7012], ["O", 0.8148, 0.1658, 0.8563], ["O", 0.8517, 0.6043, 0.8995], ["Hf", 0.5602, 0.1905, 0.9293], ["O", 0.5065, 0.3259, 0.9049], ["Hf", 0.8175, 0.01, 0.7075], ["O", 0.0024, 0.7182, 0.7304], ["O", 0.4985, 0.6482, 0.7264], ["O", 0.6145, 0.9617, 0.7205], ["Hf", 0.3757, 0.3612, 0.9317], ["O", 0.491, 0.5259, 0.9606], ["N", 0.317, 0.6692, 0.9546], ["O", 0.2986, 0.7205, 0.7869], ["O", 0.6546, 0.8402, 0.9548], ["O", 0.204, 0.2301, 0.9047], ["N", 0.7005, 0.3234, 0.7358], ["O", 0.328, 0.6301, 0.8475], ["O", 0.8127, 0.8253, 0.7236], ["Hf", 0.516, 0.3993, 0.8206], ["O", 0.2591, 0.601, 0.732], ["Hf", 0.6873, 0.4438, 0.8798], ["O", 0.1722, 0.3406, 0.6752], ["Ga", 0.9893, 0.6653, 0.691], ["O", 0.1369, 0.8289, 0.6736], ["O", 0.8725, 0.1513, 0.9612], ["Hf", 0.7591, 0.744, 0.8155], ["O", 0.6338, 0.511, 0.7304], ["O", 0.6567, 0.8237, 0.677], ["O", 0.4398, 0.2166, 0.8461], ["O", 0.3305, 0.3636, 0.8429], ["O", 0.996, 0.0406, 0.6776], ["Ga", 0.018, 0.8445, 0.9446], ["Hf", 0.3371, 0.4743, 0.7517], ["O", 0.8801, 0.8786, 0.7859], ["Hf", 0.3039, 0.9748, 0.6984], ["O", 0.839, 0.182, 0.7345], ["Ga", 0.4836, 0.6802, 0.938], ["O", 0.0973, 0.4291, 0.9003], ["O", 0.5108, 0.3036, 0.7814], ["O", 0.9171, 0.0973, 0.909], ["O", 0.1905, 0.023, 0.7298], ["O", 0.9845, 0.5086, 0.7872], ["O", 0.9914, 0.5022, 0.9563], ["N", 0.1671, 0.7044, 0.9], ["O", 0.8284, 0.6594, 0.6755], ["Ga", 0.7038, 0.2015, 0.8291], ["O", 0.1806, 0.8466, 0.9578], ["Hf", 0.3472, 0.1242, 0.7661], ["Hf", 0.3396, 0.8533, 0.9256], ["O", 0.3545, 0.304, 0.7332], ["O", 0.5279, 0.4799, 0.6762], ["O", 0.1697, 0.4034, 0.7838]]}, "definitions": "The barrier for holes is the channel's valence edge less the insulator's, and that for electrons is the insulator's conduction edge less the channel's. By our own rule, the glass's valence edge passes over one filled level for every 20 anions, which in oxides usually puts it 0.2 to 0.7 eV under the highest, and with nitrogen can put it further. Its conduction edge passes over up to as many empty levels that are spread over fewer than ten atoms.", "run_times": ["r²SCAN and HSE06 on the channel's crystal (4 atoms): 11 s on 16 vCPUs (Intel Xeon).", "melt, quench and vibrations of the glass with PET-MAD, 6 runs (109 atoms): 2,004 to 2,450 s each on 4 vCPUs (AMD EPYC).", "r²SCAN relaxation of the glass in the DFT code, 6 runs (109 atoms): 331 to 1,352 s each on 16 vCPUs (Intel Xeon).", "levels of the glass in the DFT code, once with HSE06 and twice with dielectric-dependent PBE0, 6 runs (109 atoms): 667 to 1,414 s each on 16 vCPUs (Intel Xeon).", "melt and quench of the insulator on the channel with PET-MAD, 10 runs (285 atoms): 552 to 1,284 s each on 16 vCPUs (AMD EPYC, Intel Xeon).", "r²SCAN relaxation of the stack in the DFT code, 10 runs (375 atoms): 332 to 1,032 s each on 16 vCPUs (AMD EPYC, Intel Xeon)."]}